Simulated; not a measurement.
{"formula": "AgInSe2", "space_group": "I-42d", "property": "each d shell's own U and V, and the gap and moments with them", "method": {"name": "linear response for U and V in r²SCAN, starting from the crystal as relaxed in r²SCAN+rVV10", "program": "dft", "settings": {"element": "Ag"}, "run_in": "r²SCAN+U+V", "as_run": ["Linear response in the DFT code, in r²SCAN, gives this crystal no U. Ag has a full d shell, with every orbital at least 98% filled, and a full shell barely responds to a shift of its levels, so that a U from it would mean nothing."], "in_general": "U, the repulsion within a d shell, and V, that with the ligands' p shells, come from their occupations' response to shifted levels, self-consistently in r²SCAN, on the ground state's structure and magnetic order. A U belongs to its functional and orbitals, here the 2+ ions'. Gaps missed measured ones by 0.4 eV on average in chlorides, bromides and chalcogenides, and 1 in oxides. MnF₂'s is over 3 eV too narrow. The DFT code calculates the states, their responses and each U and V. Our own scripts take means, gaps and orbitals' shares from its outputs, and the middle of any V that it gives only as a range."}, "structure": {"cell": {"a": 6.124, "c": 11.774}, "sites": [["Ag", "4a", 0, 0, 0], ["In", "4b", 0, 0, 0.5], ["Se", "8d", 0.2556, 0.25, 0.125]], "relaxed_in": "r²SCAN+rVV10", "starting_structure": "a measured one from the Crystallography Open Database"}, "values": {"mean_U_by_linear_response_in_r²SCAN_in_eV": null, "mean_V_to_the_ligands_by_linear_response_in_r²SCAN_in_eV": null, "band_gap_by_r²SCAN+U+V_in_eV": null, "band_gap_by_r²SCAN+U_with_its_own_U_and_no_V_in_eV": null, "largest_moment_of_an_atom_by_r²SCAN+U+V_in_μB": null}, "notes_on_the_results": {"notes": ["Linear response in the DFT code, in r²SCAN, gives this crystal no U. Ag has a full d shell, with every orbital at least 98% filled, and a full shell barely responds to a shift of its levels, so that a U from it would mean nothing."]}, "run_times": {"this_calculation": ["r²SCAN+U+V ground state (8 atoms, 2×2×2 k-mesh): 5 s on 16 vCPUs (Intel Xeon)."]}}